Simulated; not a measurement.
{"formula": "Sr3Sn2O7", "space_group": "Cmcm", "property": "shifts of the vibrations at Γ with pressure", "method": {"name": "harmonic modes at Γ, from force constants by perturbation theory in r²SCAN, in cells with 2% less and more volume, with the shape and atoms relaxed", "program": "The DFT code, with our own scripts for the modes and their slopes", "known_error": "In our tests on 14 insulators without moments, half of 62 measured slopes, all under 10 cm⁻¹ per GPa, were met within 0.4, and nine in ten within 1.1."}, "notes": ["A Grüneisen parameter is −d ln ν/d ln V, and a slope is that times the frequency over the bulk modulus, both at zero pressure and 0 K.", "A line whose frequency is imaginary or zero is given no shift.", "Under 50 cm⁻¹ neither a Grüneisen parameter nor a slope counts as a value, since a small error in the forces can change them much.", "In our tests, two codes' Grüneisen parameters differed by up to 0.15 for lines above 170 cm⁻¹, and mostly by up to 0.4 for those from 90 to 150, and none under 90 was compared. For a line near 90 cm⁻¹ that pressure softens fast, they were −5.9 and −4.4.", "Polar modes are taken at their transverse frequencies.", "A negative frequency is an imaginary one.", "The values leave out spin–orbit coupling.", "The remaining notes are on the crystal's structure and ground state.", "The gap in r²SCAN is typically 20 to 30% too narrow, by our tests."], "caution": "Some of these results are doubtful; see the notes after them.", "structure": {"cell": {"a": 20.539, "b": 5.798, "c": 5.722}, "sites": [["Sr", "4c", 0, 0.2468, 0.25], ["Sr", "8g", 0.1868, 0.2387, 0.25], ["Sn", "8g", 0.0985, 0.7489, 0.25], ["O", "4c", 0, 0.6836, 0.25], ["O", "8e", 0.0843, 0, 0], ["O", "8e", 0.3898, 0, 0], ["O", "8g", 0.197, 0.8036, 0.25]], "relaxed_in": "r²SCAN", "starting_structure": "a calculated one from the Materials Project"}, "values": {"highest_mode_slope_cm-1_per_GPa": 8.7, "highest_mode_gruneisen_parameter": 1.56, "least_gruneisen_parameter_of_modes_from_50_cm-1": 0.4, "modes": [{"frequency_cm-1": -55, "symmetry": "B1u", "allowed_in": "infrared", "gruneisen_parameter": null, "slope_cm-1_per_GPa": null, "kinetic_energy_and_motion": "O 58%, Sr 42%"}, {"frequency_cm-1": -21, "symmetry": "B2g", "allowed_in": "Raman", "gruneisen_parameter": null, "slope_cm-1_per_GPa": null, "kinetic_energy_and_motion": "O 66%, Sr 34%"}, {"frequency_cm-1": 41, "symmetry": "B3g", "allowed_in": "Raman", "gruneisen_parameter": null, "slope_cm-1_per_GPa": null, "kinetic_energy_and_motion": "O 63%, Sr 36%"}, {"frequency_cm-1": 74, "symmetry": "Au", "allowed_in": "neither Raman nor infrared", "gruneisen_parameter": 4.5, "slope_cm-1_per_GPa": 2.4, "kinetic_energy_and_motion": "Sr 76%, O 23%"}, {"frequency_cm-1": 84, "symmetry": "B1g", "allowed_in": "Raman", "gruneisen_parameter": 0.4, "slope_cm-1_per_GPa": 0.2, "kinetic_energy_and_motion": "Sr 45%, Sn 38%, O 17%"}, {"frequency_cm-1": 94, "symmetry": "B2g", "allowed_in": "Raman", "gruneisen_parameter": 1.4, "slope_cm-1_per_GPa": 1.0, "kinetic_energy_and_motion": "Sn 42%, O 33%, Sr 25%"}, {"frequency_cm-1": 96, "symmetry": "B3g", "allowed_in": "Raman", "gruneisen_parameter": 3.6, "slope_cm-1_per_GPa": 2.5, "kinetic_energy_and_motion": "Sr 88%"}, {"frequency_cm-1": 106, "symmetry": "B1u", "allowed_in": "infrared", "gruneisen_parameter": 3.6, "slope_cm-1_per_GPa": 2.8, "kinetic_energy_and_motion": "Sr 49%, O 37%"}, {"frequency_cm-1": 110, "symmetry": "B2u", "allowed_in": "infrared", "gruneisen_parameter": 1.7, "slope_cm-1_per_GPa": 1.4, "kinetic_energy_and_motion": "Sr 96%"}, {"frequency_cm-1": 114, "symmetry": "B1g", "allowed_in": "Raman", "gruneisen_parameter": 2.0, "slope_cm-1_per_GPa": 1.7, "kinetic_energy_and_motion": "Sr 93%"}, {"frequency_cm-1": 120, "symmetry": "Ag", "allowed_in": "Raman", "gruneisen_parameter": 2.0, "slope_cm-1_per_GPa": 1.7, "kinetic_energy_and_motion": "Sr 83%"}, {"frequency_cm-1": 128, "symmetry": "B1u", "allowed_in": "infrared", "gruneisen_parameter": 3.0, "slope_cm-1_per_GPa": 2.8, "kinetic_energy_and_motion": "Sr 55%, O 45%"}, {"frequency_cm-1": 128, "symmetry": "Ag", "allowed_in": "Raman", "gruneisen_parameter": 2.0, "slope_cm-1_per_GPa": 1.8, "kinetic_energy_and_motion": "Sr 80%, O 19%"}, {"frequency_cm-1": 132, "symmetry": "B2g", "allowed_in": "Raman", "gruneisen_parameter": 3.0, "slope_cm-1_per_GPa": 2.8, "kinetic_energy_and_motion": "O 43%, Sr 32%, Sn 25%"}, {"frequency_cm-1": 142, "symmetry": "B2u", "allowed_in": "infrared", "gruneisen_parameter": 2.1, "slope_cm-1_per_GPa": 2.1, "kinetic_energy_and_motion": "Sr 85%"}, {"frequency_cm-1": 145, "symmetry": "B1g", "allowed_in": "Raman", "gruneisen_parameter": 1.5, "slope_cm-1_per_GPa": 1.6, "kinetic_energy_and_motion": "Sr 71%, Sn 24%"}, {"frequency_cm-1": 146, "symmetry": "B3u", "allowed_in": "infrared", "gruneisen_parameter": 2.0, "slope_cm-1_per_GPa": 2.1, "kinetic_energy_and_motion": "Sr 84%"}, {"frequency_cm-1": 147, "symmetry": "Au", "allowed_in": "neither Raman nor infrared", "gruneisen_parameter": 1.1, "slope_cm-1_per_GPa": 1.1, "kinetic_energy_and_motion": "O 70%, Sr 16%"}, {"frequency_cm-1": 149, "symmetry": "B3u", "allowed_in": "infrared", "gruneisen_parameter": 1.6, "slope_cm-1_per_GPa": 1.7, "kinetic_energy_and_motion": "Sr 79%"}, {"frequency_cm-1": 150, "symmetry": "B3g", "allowed_in": "Raman", "gruneisen_parameter": 1.6, "slope_cm-1_per_GPa": 1.8, "kinetic_energy_and_motion": "Sr 58%, O 41%"}, {"frequency_cm-1": 159, "symmetry": "B1g", "allowed_in": "Raman", "gruneisen_parameter": 1.7, "slope_cm-1_per_GPa": 1.9, "kinetic_energy_and_motion": "Sr 65%, Sn 30%"}, {"frequency_cm-1": 160, "symmetry": "B2u", "allowed_in": "infrared", "gruneisen_parameter": 1.8, "slope_cm-1_per_GPa": 2.1, "kinetic_energy_and_motion": "Sr 64%, Sn 31%"}, {"frequency_cm-1": 170, "symmetry": "Ag", "allowed_in": "Raman", "gruneisen_parameter": 1.42, "slope_cm-1_per_GPa": 1.8, "kinetic_energy_and_motion": "Sr 67%, O 32%"}, {"frequency_cm-1": 175, "symmetry": "B3u", "allowed_in": "infrared", "gruneisen_parameter": 2.16, "slope_cm-1_per_GPa": 2.7, "kinetic_energy_and_motion": "Sr 75%"}, {"frequency_cm-1": 179, "symmetry": "Ag", "allowed_in": "Raman", "gruneisen_parameter": 2.1, "slope_cm-1_per_GPa": 2.7, "kinetic_energy_and_motion": "Sn 59%, O 27%"}, {"frequency_cm-1": 191, "symmetry": "B1g", "allowed_in": "Raman", "gruneisen_parameter": 1.2, "slope_cm-1_per_GPa": 1.7, "kinetic_energy_and_motion": "Sn 72%, Sr 22%"}, {"frequency_cm-1": 197, "symmetry": "B1u", "allowed_in": "infrared", "gruneisen_parameter": 0.78, "slope_cm-1_per_GPa": 1.1, "kinetic_energy_and_motion": "O 78%"}, {"frequency_cm-1": 213, "symmetry": "Ag", "allowed_in": "Raman", "gruneisen_parameter": 1.59, "slope_cm-1_per_GPa": 2.5, "kinetic_energy_and_motion": "O 42%, Sr 37%, Sn 21%"}, {"frequency_cm-1": 213, "symmetry": "B3g", "allowed_in": "Raman", "gruneisen_parameter": 1.24, "slope_cm-1_per_GPa": 1.9, "kinetic_energy_and_motion": "O 56%, Sn 40%"}, {"frequency_cm-1": 216, "symmetry": "B1u", "allowed_in": "infrared", "gruneisen_parameter": 0.89, "slope_cm-1_per_GPa": 1.4, "kinetic_energy_and_motion": "O 94%"}, {"frequency_cm-1": 223, "symmetry": "B2g", "allowed_in": "Raman", "gruneisen_parameter": 0.62, "slope_cm-1_per_GPa": 1.0, "kinetic_energy_and_motion": "O 84%"}, {"frequency_cm-1": 223, "symmetry": "B3u", "allowed_in": "infrared", "gruneisen_parameter": 1.4, "slope_cm-1_per_GPa": 2.3, "kinetic_energy_and_motion": "O 75%, Sn 18%"}, {"frequency_cm-1": 240, "symmetry": "B2u", "allowed_in": "infrared", "gruneisen_parameter": 1.01, "slope_cm-1_per_GPa": 1.8, "kinetic_energy_and_motion": "Sn 86%"}, {"frequency_cm-1": 258, "symmetry": "B1u", "allowed_in": "infrared", "gruneisen_parameter": 0.89, "slope_cm-1_per_GPa": 1.7, "kinetic_energy_and_motion": "O 76%, Sn 24%"}, {"frequency_cm-1": 259, "symmetry": "Au", "allowed_in": "neither Raman nor infrared", "gruneisen_parameter": 0.69, "slope_cm-1_per_GPa": 1.3, "kinetic_energy_and_motion": "O 92%"}, {"frequency_cm-1": 259, "symmetry": "B2g", "allowed_in": "Raman", "gruneisen_parameter": 0.93, "slope_cm-1_per_GPa": 1.8, "kinetic_energy_and_motion": "O 80%, Sn 20%"}, {"frequency_cm-1": 260, "symmetry": "Ag", "allowed_in": "Raman", "gruneisen_parameter": 1.77, "slope_cm-1_per_GPa": 3.3, "kinetic_energy_and_motion": "Sn 54%, O 32%"}, {"frequency_cm-1": 273, "symmetry": "B2u", "allowed_in": "infrared", "gruneisen_parameter": 1.21, "slope_cm-1_per_GPa": 2.4, "kinetic_energy_and_motion": "O 93%"}, {"frequency_cm-1": 274, "symmetry": "B1g", "allowed_in": "Raman", "gruneisen_parameter": 1.39, "slope_cm-1_per_GPa": 2.8, "kinetic_energy_and_motion": "O 83%"}, {"frequency_cm-1": 280, "symmetry": "B2u", "allowed_in": "infrared", "gruneisen_parameter": 1.14, "slope_cm-1_per_GPa": 2.3, "kinetic_energy_and_motion": "O 83%, Sn 15%"}, {"frequency_cm-1": 283, "symmetry": "B3u", "allowed_in": "infrared", "gruneisen_parameter": 1.07, "slope_cm-1_per_GPa": 2.2, "kinetic_energy_and_motion": "Sn 57%, O 37%"}, {"frequency_cm-1": 287, "symmetry": "B3g", "allowed_in": "Raman", "gruneisen_parameter": 1.11, "slope_cm-1_per_GPa": 2.3, "kinetic_energy_and_motion": "O 89%"}, {"frequency_cm-1": 290, "symmetry": "Au", "allowed_in": "neither Raman nor infrared", "gruneisen_parameter": 1.38, "slope_cm-1_per_GPa": 2.9, "kinetic_energy_and_motion": "Sn 65%, O 34%"}, {"frequency_cm-1": 295, "symmetry": "B1g", "allowed_in": "Raman", "gruneisen_parameter": 1.04, "slope_cm-1_per_GPa": 2.2, "kinetic_energy_and_motion": "O 96%"}, {"frequency_cm-1": 322, "symmetry": "B2u", "allowed_in": "infrared", "gruneisen_parameter": 1.43, "slope_cm-1_per_GPa": 3.3, "kinetic_energy_and_motion": "O 94%"}, {"frequency_cm-1": 326, "symmetry": "B3u", "allowed_in": "infrared", "gruneisen_parameter": 0.83, "slope_cm-1_per_GPa": 2.0, "kinetic_energy_and_motion": "O 60%, Sn 39%"}, {"frequency_cm-1": 330, "symmetry": "Au", "allowed_in": "neither Raman nor infrared", "gruneisen_parameter": 0.51, "slope_cm-1_per_GPa": 1.2, "kinetic_energy_and_motion": "O 81%, Sn 17%"}, {"frequency_cm-1": 339, "symmetry": "B3g", "allowed_in": "Raman", "gruneisen_parameter": 0.51, "slope_cm-1_per_GPa": 1.2, "kinetic_energy_and_motion": "O 47%, Sn 42%"}, {"frequency_cm-1": 348, "symmetry": "Ag", "allowed_in": "Raman", "gruneisen_parameter": 0.65, "slope_cm-1_per_GPa": 1.6, "kinetic_energy_and_motion": "O 73%, Sn 25%"}, {"frequency_cm-1": 361, "symmetry": "B3g", "allowed_in": "Raman", "gruneisen_parameter": 0.66, "slope_cm-1_per_GPa": 1.7, "kinetic_energy_and_motion": "O 97%"}, {"frequency_cm-1": 372, "symmetry": "B3u", "allowed_in": "infrared", "gruneisen_parameter": 0.63, "slope_cm-1_per_GPa": 1.7, "kinetic_energy_and_motion": "O 91%"}, {"frequency_cm-1": 389, "symmetry": "B1g", "allowed_in": "Raman", "gruneisen_parameter": 0.93, "slope_cm-1_per_GPa": 2.6, "kinetic_energy_and_motion": "O 99%"}, {"frequency_cm-1": 396, "symmetry": "Ag", "allowed_in": "Raman", "gruneisen_parameter": 0.95, "slope_cm-1_per_GPa": 2.7, "kinetic_energy_and_motion": "O 94%"}, {"frequency_cm-1": 406, "symmetry": "B2u", "allowed_in": "infrared", "gruneisen_parameter": 0.95, "slope_cm-1_per_GPa": 2.8, "kinetic_energy_and_motion": "O 99%"}, {"frequency_cm-1": 427, "symmetry": "Ag", "allowed_in": "Raman", "gruneisen_parameter": 0.86, "slope_cm-1_per_GPa": 2.7, "kinetic_energy_and_motion": "O 86%"}, {"frequency_cm-1": 504, "symmetry": "B1g", "allowed_in": "Raman", "gruneisen_parameter": 2.08, "slope_cm-1_per_GPa": 7.6, "kinetic_energy_and_motion": "O 98%; stretches Sn–O"}, {"frequency_cm-1": 531, "symmetry": "B2u", "allowed_in": "infrared", "gruneisen_parameter": 1.71, "slope_cm-1_per_GPa": 6.6, "kinetic_energy_and_motion": "O 95%; stretches Sn–O"}, {"frequency_cm-1": 534, "symmetry": "B2g", "allowed_in": "Raman", "gruneisen_parameter": 2.64, "slope_cm-1_per_GPa": 10.2, "kinetic_energy_and_motion": "O 100%; stretches Sn–O"}, {"frequency_cm-1": 536, "symmetry": "B1u", "allowed_in": "infrared", "gruneisen_parameter": 2.61, "slope_cm-1_per_GPa": 10.1, "kinetic_energy_and_motion": "O 100%; stretches Sn–O"}, {"frequency_cm-1": 577, "symmetry": "B3u", "allowed_in": "infrared", "gruneisen_parameter": 1.62, "slope_cm-1_per_GPa": 6.8, "kinetic_energy_and_motion": "O 95%; stretches Sn–O"}, {"frequency_cm-1": 594, "symmetry": "B1g", "allowed_in": "Raman", "gruneisen_parameter": 1.81, "slope_cm-1_per_GPa": 7.8, "kinetic_energy_and_motion": "O 95%; stretches Sn–O"}, {"frequency_cm-1": 598, "symmetry": "Ag", "allowed_in": "Raman", "gruneisen_parameter": 1.27, "slope_cm-1_per_GPa": 5.5, "kinetic_energy_and_motion": "O 92%; stretches Sn–O"}, {"frequency_cm-1": 647, "symmetry": "B1u", "allowed_in": "infrared", "gruneisen_parameter": 2.1, "slope_cm-1_per_GPa": 9.9, "kinetic_energy_and_motion": "O 95%; stretches Sn–O"}, {"frequency_cm-1": 648, "symmetry": "B2g", "allowed_in": "Raman", "gruneisen_parameter": 2.11, "slope_cm-1_per_GPa": 9.9, "kinetic_energy_and_motion": "O 95%; stretches Sn–O"}, {"frequency_cm-1": 661, "symmetry": "B1g", "allowed_in": "Raman", "gruneisen_parameter": 2.09, "slope_cm-1_per_GPa": 10.0, "kinetic_energy_and_motion": "O 95%; stretches Sn–O"}, {"frequency_cm-1": 663, "symmetry": "B2u", "allowed_in": "infrared", "gruneisen_parameter": 2.07, "slope_cm-1_per_GPa": 9.9, "kinetic_energy_and_motion": "O 95%; stretches Sn–O"}, {"frequency_cm-1": 694, "symmetry": "B3u", "allowed_in": "infrared", "gruneisen_parameter": 1.44, "slope_cm-1_per_GPa": 7.2, "kinetic_energy_and_motion": "O 97%; stretches Sn–O"}, {"frequency_cm-1": 758, "symmetry": "B2u", "allowed_in": "infrared", "gruneisen_parameter": 1.6, "slope_cm-1_per_GPa": 8.8, "kinetic_energy_and_motion": "O 100%; stretches Sn–O"}, {"frequency_cm-1": 768, "symmetry": "B1g", "allowed_in": "Raman", "gruneisen_parameter": 1.56, "slope_cm-1_per_GPa": 8.7, "kinetic_energy_and_motion": "O 100%; stretches Sn–O"}], "bulk_modulus_GPa": 138, "percent_change_of_axes_for_1_percent_of_volume": {"a": 0.33, "b": 0.3, "c": 0.37}}, "ground_state": {"method": "r²SCAN", "program": "dft", "energy_above_hull_meV_per_atom": 1, "magnetic_order": "none"}, "notes_on_the_results": {"notes": ["The lowest frequency is too near zero to tell whether the crystal would distort, since for such a vibration a real one under 60 cm⁻¹ can't be told from an imaginary one.", "Its harmonic spectrum, by frozen waves, has a mode of 55i cm⁻¹ at Γ, so the crystal may distort at 0 K, and all of this is for the undistorted structure."]}, "run_times": {"this_property": ["r²SCAN relaxation in a fixed cell, 6 runs (24 atoms, 128 k-points): from 15 s (2 steps) to 27 s (5 steps) on 16 vCPUs (AMD EPYC), summing to 2.0 min.", "r²SCAN DFPT Γ-point phonons with their ground state, 3 runs (24 atoms, 32 k-points): 38 to 45 s each on 16 vCPUs (AMD EPYC), summing to 2.0 min.", "Together these used 66 vCPU-minutes."]}}